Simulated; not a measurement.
{"formula": "Au", "space_group": "P6_3/mmc", "property": "surface energy and work function", "of": {"face": "(1 0 -1 1)", "termination": "Au, with Au at 0.37 Å beneath it as cut"}, "method": {"name": "r²SCAN on a slab", "program": "dft", "known_error": "In our r²SCAN tests, work functions were 0.2 eV too low on average and up to 0.7 (37 faces of 16 crystals), and five elements' mean surface energies within 21% of measurement; compounds' are untested."}, "notes": ["The surface stress is rough: in our test on one face of a metal, it went from 0.8 to 1.9 N/m with the mesh and the thickness.", "The cut breaks 44.3 Au–Au (2.89 to 2.95 Å) bonds per nm², for the two new faces together.", "The slab is bare and stoichiometric. A learned potential (PET-OMat) chose its cut and starting positions, from which r²SCAN relaxed it. A reconstruction may have been missed, and no other thickness was tried.", "The values leave out spin–orbit coupling."], "structure": {"cell": {"a": 2.887, "c": 4.868}, "sites": [["Au", "2c", "1/3", "2/3", 0.25]], "relaxed_in": "r²SCAN", "starting_structure": "a calculated one from the Open Quantum Materials Database", "slab": {"atoms": 14, "thickness_A": 15.6, "surface_cell": {"a": 2.89, "b": 5.66, "gamma": 75.2}}}, "values": {"surface_energy_J_per_m2": 0.98, "work_function_eV": 5.09, "tensile_surface_stress_averaged_over_directions_N_per_m": 2.1, "outer_atoms_move_out_from_slab_middle_A": {"Au": -0.09}}, "measured": ["Measured on Au (fcc, Fm-3m): mean surface energy 1.4 J/m² (solid surface tension).", "Measured on Au (Fm-3m): mean surface energy 1.41 J/m² (near melting point).", "Measured on Au (phase not stated): work function 5.1 eV (measured in UHV).", "Measured on Au (Fm-3m): work function 5.1 eV (approximate).", "Measured on Au (Fm-3m): work function 5.2 eV (approximate value)."], "ground_state": {"method": "r²SCAN", "program": "dft", "energy_above_hull_meV_per_atom": 4, "magnetic_order": "none"}, "notes_on_the_results": {"notes": ["The remaining notes are on the crystal's structure and ground state.", "r²SCAN puts another form of this element lower, and its energy above the hull is measured from that."]}, "run_times": {"this_property": ["The learned potential PET-OMat, first guess at the structure, which DFT may not use (2 atoms): 7 s on 4 vCPUs (Intel Xeon).", "The learned potential PET-OMat, screening and relaxations of candidate slabs, 3 runs (at most 112 atoms): from 25 s (1 face) to 80 s (12 faces) on 16 vCPUs (Intel Xeon), summing to 2.3 min.", "r²SCAN relaxation in a fixed cell (6 atoms, 169 k-points, cell with vacuum, 4 steps): 10 s on 4 vCPUs (Intel Xeon).", "r²SCAN relaxation in a fixed cell, 2 runs (cell with vacuum): 14 s (12 atoms, 104 k-points, 3 steps) and 35 s (14 atoms, 91 k-points, 4 steps) on 16 vCPUs (Intel Xeon).", "r²SCAN single point, 4 runs: from 8 s (2 atoms, 5,054 k-points) to 54 s (2 atoms, 5,700 k-points) on 4 vCPUs (Intel Xeon), summing to 1.8 min.", "r²SCAN single point, 2 runs (cell with vacuum): 16 s (12 atoms, 228 k-points) and 47 s (14 atoms, 190 k-points) on 16 vCPUs (Intel Xeon).", "Together these used 74 vCPU-minutes.", "These runs were for 3 cuts of its faces together."]}}